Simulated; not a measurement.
{"formula": "K2ZnSi", "space_group": "Cmcm", "property": "band gap", "method": {"name": "HSE06, without phonons or spin–orbit coupling, but for the values that name the coupling", "program": "dft", "known_error": "In our tests on 27 semiconductors to which it gave under 1 eV, HSE06 missed the measured gap by 0.2 eV on average."}, "notes": ["HSE06's band edges were sought on its k-mesh, at points where the ground state's bands lie at or near their edges, and where its own levels pointed to a narrower gap. So a place that symmetry doesn't fix is usually taken from those bands, and is only rough.", "Coordinates of k are in the reciprocal axes of the conventional cell."], "values": {"band_gap_eV": 0.77, "gap_type": "indirect", "valence_top_at": "zone-boundary point k = (1, 0, 0)", "conduction_bottom_at": "near k = (0, 0.06, 0)", "least_direct_gap_eV": 1.07, "least_direct_gap_at": "Γ", "band_gap_with_spin_orbit_eV": 0.77}, "structure": {"cell": {"a": 10.407, "b": 7.749, "c": 6.054}, "sites": [["K", "8g", 0.168, 0.3564, 0.25], ["Zn", "4a", 0, 0, 0], ["Si", "4c", 0, 0.7679, 0.25]], "relaxed_in": "r²SCAN", "starting_structure": "a calculated one from the Alexandria database"}, "ground_state": {"method": "r²SCAN", "program": "dft", "energy_above_hull_meV_per_atom": 0, "band_gap_eV": 0.54, "magnetic_order": "none"}, "notes_on_the_results": {"notes": ["Spin–orbit coupling doesn't change the gap in r²SCAN on this structure, and so is taken not to change HSE06's."]}, "run_times": {"this_property": ["HSE06 single point with band energies (8 atoms, 105 k-points, bands at 5 k-points): 27 s on 16 vCPUs (Intel Xeon).", "r²SCAN+SOC single point with band energies (8 atoms, 72 k-points, with a search for the band edges over many further k-points): 14 s on 16 vCPUs (Intel Xeon).", "Together these used 11 vCPU-minutes.", "Of these, the runs added for a study of the band edges with spin–orbit coupling (methods run: r²SCAN+SOC) used 3.7 vCPU-minutes.", "A calculation may also rest on runs that weren't added for it."]}}